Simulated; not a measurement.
{"formula": "IrMoTe4", "space_group": "P1", "property": "magnetic ground state among collinear orders", "method": {"name": "r²SCAN+rVV10", "program": "dft", "known_error": "On insulators without a U in our tests, it told rightly whether a magnet has a net moment or is an antiferromagnet in 124 of 135, missed measured ordered moments by 0.4 μB on average, and gave an order to 9 of 22 that really have none. Its competing phases and elements may have used any of our builds. Put on one zero, their energies agreed within 0.13 meV per atom in nine of ten, but about one magnetic run in fifty ended in another state."}, "notes": ["The values leave out spin–orbit coupling.", "The ground state's two gaps alone don't show whether spin–orbit coupling has inverted the bands."], "caution": "Some of these results are doubtful; see the notes after them.", "values": {"magnetic_order": "none", "kind_of_order_is_decided_in_this_method": true, "net_moment_μB_per_formula_unit": 0.0}, "structure": {"cell": {"a": 6.291, "b": 7.169, "c": 7.432, "alpha": 74.89, "beta": 89.98, "gamma": 77.95}, "sites": [["Ir", "1a", 0, 0, 0], ["Ir", "1a", 0.0033, 0.9942, 0.5019], ["Mo", "1a", 0.6071, 0.0085, 0.2787], ["Mo", "1a", 0.6069, 0.0097, 0.7169], ["Te", "1a", 0.1601, 0.2007, 0.6973], ["Te", "1a", 0.1608, 0.1995, 0.2025], ["Te", "1a", 0.4169, 0.7816, 0.5555], ["Te", "1a", 0.434, 0.8069, 0.0486], ["Te", "1a", 0.6307, 0.2647, 0.9339], ["Te", "1a", 0.6639, 0.3, 0.4238], ["Te", "1a", 0.9495, 0.7275, 0.8199], ["Te", "1a", 0.9534, 0.7287, 0.3173]], "relaxed_in": "r²SCAN+rVV10", "starting_structure": "a calculated one from the Alexandria database"}, "ground_state": {"method": "r²SCAN+rVV10", "program": "dft", "energy_above_hull_meV_per_atom": 60}, "notes_on_the_results": {"notes": ["The crystal's relaxation began in space group Cm with 6 atoms in the primitive cell, and didn't keep that symmetry.", "No moments survive from a start with parallel spins.", "In r²SCAN+rVV10, a gap as narrow as this crystal's is often half the real one, or less."]}}